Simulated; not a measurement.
{"formula": "SrCa2Sc6O12", "space_group": "P-3", "property": "effective masses", "method": {"name": "r²SCAN without spin–orbit coupling or phonons, as the bare bands' conductivity masses, averaged over each edge's carriers at 300 K", "program": "The DFT code and BoltzTraP2 26.3.1", "known_error": "We have no test on bands as narrow as its holes', whose masses depend strongly on the functional, and whose real carriers often hop as small polarons, while in our tests the electrons' masses of 12 semiconductors were 8% off HSE06's."}, "notes": ["A carrier's mass is the harmonic mean over directions.", "The distance to the next band is the least at one k-point, among the states within 0.1 eV of the edge.", "The remaining notes are on the crystal's structure and ground state.", "The gap in r²SCAN is typically 20 to 30% too narrow, by our tests."], "values": {"electron_mass_mₑ": 1.0, "electron_masses_by_direction_mₑ": {"in the ab plane": 34, "along c": 0.34}, "electron_density_of_states_mass_mₑ": 3.1, "effective_density_of_conduction_states_at_300_K_per_cm3": 1.3e+20, "conduction_bottom_at": "Γ", "distance_to_the_next_conduction_band_eV": 0.85, "hole_mass_mₑ": 3.8, "hole_masses_by_direction_mₑ": {"in the ab plane": 4.8, "along c": 2.7}, "hole_density_of_states_mass_mₑ": 6.1, "effective_density_of_valence_states_at_300_K_per_cm3": 3.7e+20, "valence_top_at": "Γ", "distance_to_the_next_valence_band_eV": 0.0}, "structure": {"cell": {"a": 9.632, "c": 3.164}, "sites": [["Sr", "1a", 0, 0, 0], ["Ca", "2d", "1/3", "2/3", 0.2483], ["Sc", "6g", 0.002, 0.3501, 0.2552], ["O", "6g", 0.1078, 0.8099, 0.2467], ["O", "6g", 0.1275, 0.525, 0.7498]], "relaxed_in": "r²SCAN", "starting_structure": "a calculated one from the Materials Project"}, "ground_state": {"method": "r²SCAN", "program": "dft", "energy_above_hull_meV_per_atom": 30, "magnetic_order": "none"}, "notes_on_the_results": {"notes": ["Two bands meet at the valence top."]}, "run_times": {"this_property": ["r²SCAN single point with band energies, 5 runs (21 atoms, 45 k-points): from 10 s (bands at 50 k-points) to 34 s (bands at 320 k-points) on 16 vCPUs (AMD EPYC), summing to 2.0 min.", "BoltzTraP2, band interpolation and Boltzmann transport (21 atoms, 7 bands, 381 irreducible k-points): 6 s on 4 vCPUs (AMD EPYC).", "Together these used 33 vCPU-minutes."]}}